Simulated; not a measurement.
{"fragment": "SiHBr2", "formula": "SiHBr2", "face": "ScSi(010)", "about": "Part of a network of reactions for the thermal atomic layer deposition of ScSi on itself. The slab was cut from the crystal at rev-vdW-DF2's lattice (a = 3.975, b = 9.870, c = 3.658 Å), and is 7.6 Å thick, with its lowest 50% of atoms held and Sc and Si outermost. In rev-vdW-DF2 it had the lowest surface energy of 26 endings of 9 low-index faces that aren't polar, each in its smallest cell, at chemical potentials midway between those of the film's equilibria with its two neighbouring solids. In rev-vdW-DF2's tests of this slab with Cl, CO and an adatom, a finer k-mesh than the energies' moved an energy of adsorption by up to 0.01 eV (0.6%), a wider cell (where the site was the same) by 0.007 eV (0.3%), and more held layers by 0.02 eV (1.1%), where the percentages are of those energies' mean size. Its low work function can bring the program's warning of density in the vacuum, but 7.5 Å more vacuum moved the energies of HN(CH₃)₂, CH₃ and Br by at most 0.001 eV (0.1% of their binding).", "method": "Plane-wave PAW DFT. rev-vdW-DF2 made the structures and vibrations, from starts that learned potentials proposed, and r²SCAN+rVV10, optB88-vdW and RPBE are single points on those structures. optB88-vdW is close kin to rev-vdW-DF2, so their agreement shows little, and RPBE has no dispersion, so it binds large fragments too weakly. A star marks what is adsorbed. Each fragment is alone in its cell on a clean face, where a film that grows is crowded and rough. Energies are electronic, with no zero-point energy unless they say so. The slab is Sc32Si32, with its lowest 32 atoms held, in a cell of 1.16 nm² by 25 Å, with a dipole correction. Its k-mesh is 2×2 shifted for structures and 3×3 for energies, which are extrapolated from a Gaussian smearing of 0.2 eV. Each energy had a search for lower electronic states. rev-vdW-DF2's also tested for a magnet, and the other methods have spin only where it found one. Free molecules and solids were relaxed in rev-vdW-DF2 too, in cells and meshes of their own, and each method has one cutoff for them and the slab. Atoms count as bonded within 1.22 times the sum of their covalent radii plus 0.1 Å, and hollows of different stacking aren't told apart. Wavenumbers are with the slab held still, so by the reduced mass the stretch of a bond to one of its atoms is too low, by up to about half where that atom is much the lighter.", "search": "The learned potential PET-MAD relaxed 112 starts, which were made by docking it at random sites. It then tried 64 changes to the lowest. Another learned potential relaxed 144 more starts. DFT relaxed 4 of the proposed structures.", "known_errors": ["Against 9 binding energies of H, O and small molecules on Ru, Rh and Ir, derived from measurements, the mean absolute error was 0.33 eV (29% of the mean size) in rev-vdW-DF2, 0.49 (43%) in r²SCAN+rVV10, 0.33 (29%) in optB88-vdW and 0.29 (25%) in RPBE. In rev-vdW-DF2, all of them were too strong. RPBE's error is mostly that of NH₃ and two alkanes, which it binds too weakly or not at all. In rev-vdW-DF2, 7 differences between them of over 0.2 eV (0.61 on average) were 25% off, and 100% had the right sign. So rev-vdW-DF2 missed our pass mark (0.2 eV and 25%, with differences under 50% off and 85% right in sign). Trends between faces are barely tested. No measured case had a halogen, a precursor or a large ligand, or was on Mo or a compound.", "A random 75 early fragments were searched again, about three times as hard and from another seed. In rev-vdW-DF2 that found a state over 0.1 eV lower (3% of a mean formation energy) in 6 of them, by at most 0.8 eV. The larger ones among them had had about 50 to 65 starts on PET-MAD, where later ones have 112."], "first_starts_that_became_something_else_on_PET-MAD": {"SiH* + 2 Br*": 72, "SiHBr* + Br*": 8}, "formation_energy_eV": {"reaction": "2 HBr(g) + SiH4(g) → SiHBr2* + 2.5 H2(g)", "rev-vdW-DF2": -3.68, "r²SCAN+rVV10": -3.72, "optB88-vdW": -3.8, "RPBE": -2.8, "range": "1.00 eV, 29% of their mean size (0.12 eV without RPBE)", "signs": "agree"}, "in_rev-vdW-DF2": {"bonded": "Si to 2 Sc and 1 Si; H to 1 Sc; Br to 2 Sc", "bonds_to_the_slab_Å": {"Si2–Sc(s)": [2.66, 2.92], "Si2–Si(s)": [2.77], "H3–Sc(s)": [2.1], "Br4–Sc(s)": [2.81, 2.84]}, "own_bonds_Å": {"Br1–Si2": 2.32, "Si2–H3": 1.58, "Si2–Br4": 2.88}, "bader_charge_e": -1.19, "bader_charges_e": {"Br1": -0.65, "Si2": 0.82, "H3": -0.7, "Br4": -0.66}, "work_function_eV": {"clean": 2.93, "with_it": 4.17}, "d_band_centre_of_the_bonded_atoms_when_clean_eV": 1.38, "largest_move_of_a_slab_atom_Å": 0.19, "wavenumbers_cm-1": "26 32 45 64 79 116 147 207 347 524 1029 1663", "structure_Å": "Br1 0.00 0.00 4.26; Si2 0.28 -0.31 1.97; H3 -0.77 -1.48 1.89; Br4 2.18 -2.43 2.36; Si(s) 0.85 -1.16 -0.60; Sc(s) 0.64 1.50 0.05; Sc(s) -1.78 -1.15 0.09; Sc(s) 1.15 -3.77 0.12; Sc(s) 3.48 -1.22 0.14"}, "doubts": ["Some of these results are doubtful; see the notes after them."], "notes_on_the_results": {"doubts": ["In DFT 3 of its 4 starts didn't stay whole, and the lowest of those became SiH* + 2 Br*, so this minimum may be a high and short-lived one, whose energy is no guide to how strongly the face binds it."]}, "run_times": ["a search for a fragment's poses with the learned potential PET-MAD (68 atoms): 559 s on 16 vCPUs (Intel Xeon).", "relaxations with a learned potential, and not DFT (68 atoms): 11 s on one shared H100.", "rev-vdW-DF2 relaxation of a slab, 5 runs (64 to 68 atoms): 66 to 413 s each on 16 vCPUs (AMD EPYC, Intel Xeon).", "rev-vdW-DF2 single point on a slab, with a search for lower electronic states, 3 runs (64 to 68 atoms): 26 to 260 s each on 16 vCPUs (AMD EPYC, Intel Xeon).", "r²SCAN+rVV10 single point on a slab, with a search for lower electronic states, 2 runs (64 to 68 atoms): 99 to 301 s each on 16 vCPUs (AMD EPYC, Intel Xeon).", "optB88-vdW single point on a slab, with a search for lower electronic states, 2 runs (64 to 68 atoms): 34 to 35 s each on 16 vCPUs (AMD EPYC).", "RPBE single point on a slab, with a search for lower electronic states, 2 runs (64 to 68 atoms): 25 to 48 s each on 16 vCPUs (AMD EPYC, Intel Xeon).", "rev-vdW-DF2 force constants of an adsorbate by finite differences in the DFT code (68 atoms): 213 s on 16 vCPUs (AMD EPYC)."]}